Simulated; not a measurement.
{"formula": "Zr2Ni3PtSi4", "space_group": "P-4m2", "property": "band gap", "method": {"name": "HSE06, without phonons or spin–orbit coupling", "program": "dft", "known_error": "In our tests HSE06 closed several narrow gaps, of up to 0.3 eV, and an optical one of 0.75 eV. A zero can also be false where the real crystal has a lower symmetry."}, "values": {"band_gap_eV": 0.0, "band_gap_with_spin_orbit_eV": null}, "structure": {"cell": {"a": 3.883, "c": 9.357}, "sites": [["Zr", "2g", 0, 0.5, 0.263], ["Ni", "1a", 0, 0, 0], ["Ni", "2g", 0, 0.5, 0.6201], ["Pt", "1b", 0.5, 0.5, 0], ["Si", "1c", 0.5, 0.5, 0.5], ["Si", "1d", 0, 0, 0.5], ["Si", "2g", 0, 0.5, 0.8551]], "relaxed_in": "r²SCAN", "starting_structure": "a calculated one from the Alexandria database"}, "ground_state": {"method": "r²SCAN", "program": "dft", "energy_above_hull_meV_per_atom": 15, "band_gap_eV": 0.0, "band_gap_with_spin_orbit_eV": 0.0, "magnetic_order": "none"}, "notes_on_the_results": {"notes": ["HSE06 with spin–orbit coupling wasn't run, since so plain a metal would have no gap with it either."]}, "run_times": {"this_property": ["HSE06 single point with band energies (10 atoms, 147 k-points, bands at 13 k-points): 46 s on 16 vCPUs (AMD EPYC)."]}}